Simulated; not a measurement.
{"formula": "AgCu2SbS4", "space_group": "I-42m", "property": "point defect", "of": {"defect": "Ag vacancy"}, "method": {"name": "HSE06 supercell at one k-point, with the atoms held where r²SCAN left them after a search in PBEsol, and corrected for its size", "program": "VASP 6.6.1, with our DFT code for the band gap and the permittivities, our DFT code for the step to the valence-band top, and pydefect 0.10.1 for the correction", "known_error": "This sort of defect wasn't checked systematically, but donors' levels deeper than 0.1 eV were 0.3 eV from measured ones on average, and anion vacancies' 0.5 eV; those tests had no host whose gap r²SCAN closes. Any check of this hybrid's levels against measurement, here or in the notes, used r²SCAN's step from the supercell's highest filled level to the valence-band top. None was repeated with the hybrid's own step, which is used here. That step is calculated in our DFT code, and is taken to be the same in VASP."}, "notes": ["The values leave out spin–orbit coupling.", "The remaining notes are on the crystal's structure and ground state.", "r²SCAN puts Cu's and Ag's filled d levels too high, so such a compound's gap is typically 0.6 to 1.1 eV too narrow, and can close."], "caution": "Some of these results are doubtful; see the notes after them.", "values": {"host_band_gap_eV": 0.71, "stable_charges": [0, -1], "further_charges_may_be_stable": true, "transition_levels": [{"charges": "0/-1", "above_valence_band_eV": null, "below_conduction_band_eV": null}]}, "structure": {"cell": {"a": 5.579, "c": 10.71}, "sites": [["Ag", "2a", 0, 0, 0], ["Cu", "4d", 0, 0.5, 0.25], ["Sb", "2b", 0, 0, 0.5], ["S", "8i", 0.2402, 0.2402, 0.3603]], "relaxed_in": "r²SCAN", "starting_structure": "a calculated one from the Alexandria database"}, "ground_state": {"method": "r²SCAN", "program": "our DFT code", "energy_above_hull_meV_per_atom": 18, "magnetic_order": "none"}, "notes_on_the_results": {"notes": ["Charges from +1 to −1 were calculated, in a supercell of 48 atoms whose images lie 10.3 Å apart. There, at one mean-value k-point, away from Γ, VASP relaxed six defect structures with PBEsol, and then, with r²SCAN, the best at each charge that the defect held. A relaxation stops, often at its first step in the second functional, once it is predicted to gain under 4 meV more in the first or 8 meV in the second, and that gain is counted. One that runs out of steps may have up to 50 meV left. The size correction (after Kumagai and Oba) uses a static permittivity of 14.9 to 19.5 by axis, from our DFT code's perturbation theory with r²SCAN. That functional gives this crystal next to no gap, so the permittivity is a rough one, from a coarse k-mesh that avoids the points of high symmetry.", "VASP then ran HSE06 on two of the defect's structures and on the perfect cell, with the atoms held. Those are the states that were stable in r²SCAN or might become so, and the hybrid hasn't tested any other charge. The valence-band top is the perfect cell's highest level, moved by HSE06's own step from its k-point to the true top, and the gap of 0.7 eV is HSE06's by our DFT code. The step from the perfect cell's highest filled level to the valence-band top is 0.28 eV, by two HSE06 runs in our DFT code on r²SCAN's structures: the perfect supercell at its one k-point, and the crystal's own cell on a k-mesh. Having only one k-point shifts that level, usually downwards through the exact exchange, and counting the step from it cancels that error.", "As the Fermi level rises through the gap, the defect's charge goes from 0 to −1. (0/−1) isn't settled: at a charge of 0, not every starting structure settled in the search for a distortion that traps its hole. It isn't known whether the defect can turn positive.", "Counting from the valence-band top, the study from r²SCAN's energies, in the same gap, has (0/−1) not settled.", "At a charge of −1, its 4 nearest S (at first 2.54 Å away) move about 0.15 Å inwards.", "In HSE06 some of the charge is in a band at a charge of 0, so that state is left out.", "These further numbers aren't settled. A state at a charge of 0 isn't counted, since some of the charge is in a band. If it is counted, then by HSE06's own states, at 0 and −1, (0/−1) lies 0.07 eV inside the valence band. The energy of so spread a hole depends on the cell. At its one k-point, the perfect crystal's highest filled level lies 0.28 eV below the valence-band top, and the hole gains up to 0.13 eV by exchange with itself."]}, "run_times": {"this_property": ["Our DFT code, r²SCAN single point (8 atoms, 75 k-points): 9 s on 4 vCPUs (AMD EPYC).", "Our DFT code, HSE06 single point with band energies, 2 runs (8 atoms, 5×5×5 k-mesh): 37 s (bands at 2 k-points) and 1.8 min (bands at 3 k-points) on 16 vCPUs (AMD EPYC).", "Our DFT code, HSE06 single point (8 atoms, 5×5×5 k-mesh): 39 s on 16 vCPUs (AMD EPYC).", "Our DFT code, r²SCAN single point with band energies (8 atoms, 147 k-points, bands at 4 k-points): 6 s on 4 vCPUs (AMD EPYC 9R45).", "Our DFT code, r²SCAN DFPT permittivity and Born charges with their ground state (8 atoms, 75 k-points): 9.4 min on 4 vCPUs (Intel Xeon 6975P-C).", "Our DFT code, r²SCAN DFPT Γ-point phonons with their ground state (8 atoms, 75 k-points): 47 min on 4 vCPUs (Intel Xeon Platinum 8259CL).", "pydefect, finite-size charge corrections, 6 runs: 2 to 3 s each on 4 vCPUs, summing to 15 s.", "Our DFT code, HSE06 single point of the perfect supercell for the step to the valence-band top (48 atoms, 1 k-point): 11 s on 16 vCPUs (Intel Xeon).", "Our DFT code, HSE06 single point with band edges for the step to the valence-band top (8 atoms, 125 k-points): 12 s on 16 vCPUs (Intel Xeon).", "Its runs, timed or not, include those on the perfect crystal, and the semilocal search for the defect's structures."]}}